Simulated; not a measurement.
{"material": "amorphous Sc₀.₇Mg₀.₃O₁.₃₅ on SiGe₃", "family": "amorphous insulators on silicon, germanium and other cubic channels", "design": {"channel": "SiGe3", "host": "Sc", "guest": "Mg", "share": 0.3, "nitrogen": 0}, "what": "one cell of amorphous Sc₀.₇Mg₀.₃O₁.₃₅", "formula": "Mg14Sc34O65", "method": "Quenched from the melt with the learned potential PET-MAD, which also gave the vibrations, and relaxed with its cell in r²SCAN (our DFT code). The gap with vibrations is from one snapshot, so its difference from the gap at rest is noisy. A gap is at Γ. It passes over one filled level for every 20 anions, and up to as many empty ones that are spread over fewer than ten atoms. Our DFT code is version 0.2.0, and VASP is version 6.6.1, in our patched build r10. PET-MAD gives forces in two ways, as the gradient of its energy and by a quicker direct prediction, which needn't agree with it. This cell was quenched with the gradient, and the glasses in the method's own check against measurements with the direct forces. The optical permittivity is from r²SCAN in VASP.", "check_against_measurements": {"summary": "This method failed its check, against internal photoemission from one group on 12 channels and photoemission from seven groups on silicon. Between channels, a change in the insulator's conduction edge over the channel's valence edge was 0.68 eV off (root mean square), where 0.5 was allowed and predicting no change gives 0.70. A change of insulator was 0.69 eV off for electrons, against 0.64, and 0.87 for holes, against 0.92. Without silica, both were about twice as far off as predicting no change. Against internal photoemission, the conduction edges of insulators other than silica lay 0.5 eV too low on silicon, on average, and 0.5 eV too high on germanium. Barriers for holes were 0.7 eV too high on average, and Al₂O₃'s and HfO₂'s on silicon 0.9 to 2.3 eV too high. Nine of the alloy channels weren't compared, SiGe among them. The channel's gap, which the barrier for electrons subtracts, is unchecked, as are the density, the permittivity and the bonds.", "properties": {}}, "caveats": ["By our own rule, a cell is partly crystallised if its cations' strongest Bragg peak is over half a perfect crystal's. Glassy ones have 0.15 to 0.4 of it, and some lie between.", "The hybrid's gaps of these glasses can miss those of real films by about 2 eV either way. Silica's is 9.9 eV against a measured 8.9 (Afanas'ev and Stesmans, 2000)."], "quench_ps": 14.7, "partly_crystallised": false, "density_g_cm3": 3.531, "optical_permittivity_zz": 3.836, "gap_ev": {"r2scan": 4.301, "hse06": 5.397, "dielectric_dependent_pbe0": 6.246, "dielectric_dependent_pbe0_with_vibrations": 6.004}, "cations": {"Mg": {"anions_around": 4.786, "median_bond_angstrom": 2.05}, "Sc": {"anions_around": 5.824, "median_bond_angstrom": 2.1}}, "largest_force_left_ev_angstrom": 0.025, "structure_from_learned_potential": {"lattice_angstrom": [[11.109, 0.0, 0.0], [0.0, 11.109, 0.0], [0.0, 0.0, 11.109]], "sites_fractional": [["Mg", 0.9553, 0.824, 0.1501], ["O", 0.819, 0.7179, 0.1162], ["O", 0.8465, 0.7355, 0.5141], ["O", 0.5632, 0.4556, 0.7745], ["O", 0.3808, 0.2051, 0.4025], ["Mg", 0.3403, 0.9867, 0.2074], ["Mg", 0.8741, 0.5487, 0.1391], ["O", 0.7338, 0.4441, 0.103], ["O", 0.622, 0.5932, 0.5892], ["O", 0.2257, 0.8597, 0.2861], ["O", 0.1247, 0.1135, 0.9684], ["Sc", 0.1309, 0.9334, 0.6505], ["Sc", 0.0759, 0.7329, 0.8871], ["O", 0.8202, 0.2561, 0.2432], ["O", 0.7157, 0.9063, 0.2599], ["O", 0.4303, 0.6822, 0.8715], ["Sc", 0.4468, 0.5223, 0.1645], ["Sc", 0.0882, 0.9812, 0.3142], ["O", 0.4371, 0.9306, 0.8396], ["Mg", 0.2315, 0.7548, 0.1449], ["O", 0.0534, 0.5763, 0.472], ["O", 0.1626, 0.0655, 0.4683], ["Mg", 0.8777, 0.9114, 0.4667], ["Sc", 0.9328, 0.6578, 0.3669], ["Sc", 0.6358, 0.4389, 0.9458], ["Sc", 0.5821, 0.64, 0.7672], ["O", 0.4712, 0.0959, 0.1161], ["O", 0.3098, 0.6183, 0.444], ["O", 0.9009, 0.0597, 0.3729], ["O", 0.1911, 0.385, 0.4972], ["O", 0.9897, 0.3873, 0.038], ["Sc", 0.18, 0.5168, 0.3471], ["Sc", 0.83, 0.9486, 0.7469], ["O", 0.4773, 0.4018, 0.5435], ["O", 0.6734, 0.0363, 0.8076], ["O", 0.0714, 0.5506, 0.704], ["Sc", 0.5403, 0.2399, 0.5055], ["Mg", 0.3208, 0.4405, 0.6041], ["Sc", 0.6109, 0.0595, 0.9884], ["Sc", 0.8139, 0.0575, 0.2107], ["O", 0.7516, 0.7635, 0.7404], ["O", 0.3319, 0.8844, 0.0589], ["O", 0.5698, 0.7653, 0.4045], ["Sc", 0.5509, 0.9784, 0.6975], ["Mg", 0.4922, 0.5693, 0.4644], ["O", 0.0473, 0.7715, 0.6741], ["O", 0.5197, 0.7991, 0.6623], ["Mg", 0.4945, 0.1859, 0.2637], ["Sc", 0.6029, 0.9552, 0.387], ["Sc", 0.4791, 0.2646, 0.7691], ["Sc", 0.6721, 0.761, 0.5563], ["O", 0.8948, 0.1155, 0.8037], ["Sc", 0.125, 0.2234, 0.1138], ["O", 0.4497, 0.4555, 0.9932], ["O", 0.6311, 0.1375, 0.3713], ["Sc", 0.6815, 0.4258, 0.6229], ["Sc", 0.0019, 0.1593, 0.6676], ["Mg", 0.9547, 0.0408, 0.9648], ["O", 0.9533, 0.9837, 0.6142], ["Sc", 0.2819, 0.9965, 0.9176], ["O", 0.2713, 0.8422, 0.5735], ["O", 0.972, 0.0036, 0.1456], ["O", 0.9778, 0.8294, 0.3314], ["O", 0.0873, 0.7722, 0.0532], ["O", 0.1642, 0.0966, 0.7253], ["O", 0.511, 0.343, 0.1943], ["O", 0.3145, 0.6055, 0.6903], ["O", 0.6428, 0.2498, 0.6682], ["O", 0.1589, 0.3547, 0.2529], ["O", 0.9195, 0.628, 0.8753], ["O", 0.6616, 0.619, 0.9229], ["O", 0.5816, 0.246, 0.922], ["O", 0.697, 0.3532, 0.4516], ["O", 0.0344, 0.5723, 0.2264], ["Sc", 0.3342, 0.5205, 0.8634], ["Sc", 0.1709, 0.6606, 0.5921], ["O", 0.2362, 0.3278, 0.0199], ["Sc", 0.1413, 0.4852, 0.0892], ["Sc", 0.678, 0.4146, 0.275], ["Sc", 0.7803, 0.7521, 0.9428], ["O", 0.3201, 0.3632, 0.7627], ["O", 0.0514, 0.3187, 0.7535], ["Sc", 0.3569, 0.788, 0.7395], ["Sc", 0.2065, 0.2348, 0.3858], ["O", 0.5113, 0.6962, 0.1385], ["O", 0.2012, 0.1112, 0.2313], ["O", 0.8544, 0.4799, 0.6612], ["O", 0.2745, 0.5776, 0.1879], ["O", 0.9142, 0.8808, 0.8938], ["O", 0.7987, 0.3592, 0.8845], ["O", 0.3624, 0.163, 0.883], ["Mg", 0.7407, 0.2062, 0.8173], ["Sc", 0.6588, 0.7084, 0.2456], ["O", 0.1776, 0.5728, 0.935], ["O", 0.5577, 0.5456, 0.3056], ["Sc", 0.0256, 0.4214, 0.5878], ["O", 0.9519, 0.2654, 0.5271], ["Mg", 0.8283, 0.2981, 0.063], ["O", 0.4247, 0.9622, 0.3692], ["Sc", 0.9525, 0.4453, 0.85], ["Mg", 0.427, 0.269, 0.0333], ["Sc", 0.8187, 0.2171, 0.4165], ["Mg", 0.3465, 0.799, 0.4083], ["O", 0.6939, 0.9475, 0.5537], ["O", 0.6439, 0.8799, 0.9946], ["O", 0.4535, 0.1115, 0.6222], ["O", 0.7776, 0.1211, 0.0361], ["Mg", 0.3389, 0.0508, 0.4973], ["Sc", 0.4852, 0.8013, 0.9976], ["O", 0.204, 0.862, 0.8184], ["Sc", 0.9034, 0.6578, 0.6809], ["Sc", 0.2012, 0.2423, 0.8439], ["O", 0.788, 0.574, 0.3025]]}, "structure_after_r2scan": {"lattice_angstrom": [[10.96, 0.018, 0.166], [0.018, 11.098, 0.035], [0.166, 0.035, 11.249]], "sites_fractional": [["Mg", 0.9534, 0.8233, 0.1519], ["O", 0.8167, 0.7174, 0.1148], ["O", 0.8481, 0.7366, 0.518], ["O", 0.5663, 0.4556, 0.7756], ["O", 0.3805, 0.2074, 0.4053], ["Mg", 0.3411, 0.9884, 0.2052], ["Mg", 0.8735, 0.5493, 0.1437], ["O", 0.7321, 0.4472, 0.1037], ["O", 0.6176, 0.5943, 0.5877], ["O", 0.2265, 0.8599, 0.2863], ["O", 0.1248, 0.1135, 0.9704], ["Sc", 0.1316, 0.9293, 0.6548], ["Sc", 0.0728, 0.734, 0.8898], ["O", 0.8285, 0.2564, 0.2402], ["O", 0.7131, 0.9065, 0.2571], ["O", 0.4248, 0.6802, 0.8706], ["Sc", 0.4485, 0.5253, 0.1621], ["Sc", 0.0865, 0.9813, 0.3158], ["O", 0.4363, 0.9262, 0.8381], ["Mg", 0.232, 0.7564, 0.1475], ["O", 0.0523, 0.5767, 0.4728], ["O", 0.1592, 0.0668, 0.4695], ["Mg", 0.8761, 0.9137, 0.4724], ["Sc", 0.9301, 0.6575, 0.3702], ["Sc", 0.6403, 0.4408, 0.9447], ["Sc", 0.5829, 0.6404, 0.7664], ["O", 0.472, 0.0996, 0.1164], ["O", 0.3064, 0.6209, 0.4414], ["O", 0.901, 0.0584, 0.3723], ["O", 0.1912, 0.3845, 0.4951], ["O", 0.992, 0.3859, 0.0414], ["Sc", 0.1792, 0.5161, 0.3467], ["Sc", 0.832, 0.9487, 0.7528], ["O", 0.4776, 0.4019, 0.5452], ["O", 0.6727, 0.0411, 0.8067], ["O", 0.0717, 0.5443, 0.7014], ["Sc", 0.5391, 0.239, 0.5047], ["Mg", 0.3166, 0.4335, 0.6074], ["Sc", 0.6127, 0.0631, 0.9879], ["Sc", 0.8134, 0.0596, 0.2122], ["O", 0.7511, 0.7658, 0.7418], ["O", 0.332, 0.8863, 0.0582], ["O", 0.5639, 0.767, 0.4067], ["Sc", 0.5525, 0.9785, 0.6976], ["Mg", 0.4879, 0.5717, 0.4653], ["O", 0.05, 0.7675, 0.6773], ["O", 0.5215, 0.7988, 0.6646], ["Mg", 0.4941, 0.1859, 0.2643], ["Sc", 0.6016, 0.9565, 0.3873], ["Sc", 0.4847, 0.2659, 0.7725], ["Sc", 0.6696, 0.7611, 0.5536], ["O", 0.8994, 0.1141, 0.804], ["Sc", 0.1223, 0.2238, 0.1156], ["O", 0.4492, 0.4558, 0.9937], ["O", 0.6344, 0.1382, 0.3675], ["Sc", 0.6793, 0.4269, 0.6163], ["Sc", 0.0079, 0.1578, 0.6646], ["Mg", 0.9537, 0.0418, 0.9662], ["O", 0.954, 0.9817, 0.6165], ["Sc", 0.2815, 0.9946, 0.9176], ["O", 0.2745, 0.8429, 0.5735], ["O", 0.9729, 0.0021, 0.1459], ["O", 0.9745, 0.8282, 0.3305], ["O", 0.0879, 0.7638, 0.0559], ["O", 0.1691, 0.0937, 0.7262], ["O", 0.5118, 0.3446, 0.1966], ["O", 0.3162, 0.6028, 0.6886], ["O", 0.6455, 0.2506, 0.6664], ["O", 0.1594, 0.3547, 0.2525], ["O", 0.9176, 0.6277, 0.8729], ["O", 0.655, 0.6233, 0.9236], ["O", 0.586, 0.2493, 0.9227], ["O", 0.6967, 0.3529, 0.4475], ["O", 0.0324, 0.5694, 0.23], ["Sc", 0.3335, 0.5172, 0.8627], ["Sc", 0.1733, 0.6572, 0.5898], ["O", 0.2375, 0.3246, 0.0209], ["Sc", 0.1426, 0.4842, 0.0923], ["Sc", 0.6737, 0.4169, 0.2754], ["Sc", 0.7788, 0.7514, 0.9443], ["O", 0.3224, 0.3607, 0.765], ["O", 0.0539, 0.3158, 0.7511], ["Sc", 0.3555, 0.7854, 0.7386], ["Sc", 0.2043, 0.2341, 0.3856], ["O", 0.5102, 0.7, 0.1374], ["O", 0.1991, 0.1124, 0.2327], ["O", 0.8503, 0.4835, 0.6523], ["O", 0.2739, 0.5787, 0.1857], ["O", 0.918, 0.8793, 0.8958], ["O", 0.807, 0.3618, 0.8863], ["O", 0.3668, 0.1599, 0.8824], ["Mg", 0.7469, 0.2116, 0.8136], ["Sc", 0.6555, 0.7116, 0.2441], ["O", 0.1666, 0.5605, 0.9289], ["O", 0.5523, 0.5489, 0.3048], ["Sc", 0.0203, 0.4205, 0.5863], ["O", 0.9515, 0.2626, 0.527], ["Mg", 0.8285, 0.2999, 0.0626], ["O", 0.4235, 0.9677, 0.3648], ["Sc", 0.9686, 0.4481, 0.8557], ["Mg", 0.4262, 0.2708, 0.0354], ["Sc", 0.8225, 0.2192, 0.4126], ["Mg", 0.3488, 0.8011, 0.4056], ["O", 0.6922, 0.9473, 0.5497], ["O", 0.6441, 0.8825, 0.9914], ["O", 0.4559, 0.1083, 0.6185], ["O", 0.7799, 0.1211, 0.0381], ["Mg", 0.3373, 0.0505, 0.4988], ["Sc", 0.4853, 0.7998, 0.9927], ["O", 0.2014, 0.8612, 0.8205], ["Sc", 0.9019, 0.6571, 0.6818], ["Sc", 0.2017, 0.2374, 0.8438], ["O", 0.7838, 0.5775, 0.3036]]}, "run_times": ["r²SCAN and HSE06 on the channel's crystal in our DFT code (8 atoms): 227 s on 16 vCPUs (AMD EPYC).", "melt and quench of the insulator on the channel with PET-MAD, 10 runs (238 atoms): 655 to 1,676 s each on 16 vCPUs (AMD EPYC, Intel Xeon).", "r²SCAN relaxation of the stack in our DFT code, 10 runs (238 atoms): 207 to 907 s each on 16 vCPUs (AMD EPYC, Intel Xeon).", "melt, quench and vibrations of the glass with PET-MAD, on its energy's gradient, 6 runs (113 atoms): 3,272 to 5,153 s each on 4 vCPUs (AMD EPYC, Intel Xeon).", "r²SCAN relaxation of the glass in our DFT code, 6 runs (113 atoms): 91 to 219 s each on 16 vCPUs (AMD EPYC).", "levels of the glass in our DFT code, once with HSE06 and twice with dielectric-dependent PBE0, 6 runs (113 atoms): 243 to 772 s each on 16 vCPUs (AMD EPYC, Intel Xeon)."]}